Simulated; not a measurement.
{"formula": "BaRu2C2", "space_group": "Fddd", "property": "electric field gradients and quadrupole couplings", "method": {"name": "r²SCAN", "program": "dft", "known_error": "In our tests on 74 crystals, 83 quadrupole couplings of various elements lay typically 10% from the measured ones, and within 25% four times in five, though small ones can be far off."}, "notes": ["The gradients are for atoms at rest. Vzz is the tensor's principal value of largest size. A coupling is the size of eQVzz/h, for the isotope's tabulated quadrupole moment Q (Stone, IAEA, INDC(NDS)-0833, 2021)."], "caution": "Some of these results are doubtful; see the notes after them.", "structure": {"origin_choice": 2, "cell": {"a": 6.244, "b": 9.27, "c": 10.231}, "sites": [["Ba", "8a", 0.125, 0.125, 0.125], ["Ru", "16g", 0.125, 0.125, 0.4922], ["C", "16f", 0.125, 0.4548, 0.125]], "relaxed_in": "r²SCAN", "starting_structure": "a guess, made by putting other elements into a structure that a learned potential had relaxed, and scaling its cell"}, "values": {"sites": {"Ba": {"Vzz_1e21_V_per_m2": -4.84, "asymmetry": 0.21, "Vzz_axis": "along a", "isotope": "137Ba", "quadrupole_coupling_size_MHz": 27.6, "highest_NQR_line_MHz": 13.9}, "Ru": {"Vzz_1e21_V_per_m2": 6.41, "asymmetry": 0.67, "isotope": "101Ru", "quadrupole_coupling_size_MHz": 71.3, "highest_NQR_line_MHz": 19.9}, "C": {"Vzz_1e21_V_per_m2": 1.44, "asymmetry": 0.79}}}, "ground_state": {"method": "r²SCAN", "program": "dft", "energy_above_hull_meV_per_atom": 121, "magnetic_order": "none"}, "notes_on_the_results": {"notes": ["At Ru and C, a coarser mesh of k-points may change the gradient by up to a quarter, or by 0.04 × 10²¹ V/m² where it is small."]}, "run_times": {"this_property": ["r²SCAN single point with electric field gradients, 2 runs (10 atoms): 10 s (1,215 k-points) and 16 s (2,880 k-points) on 16 vCPUs (AMD EPYC)."]}}